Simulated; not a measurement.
{"formula": "CsMnP2Se7", "space_group": "C2", "property": "band gap", "method": {"name": "HSE06, without phonons or spin–orbit coupling", "program": "dft", "known_error": "In our tests HSE06 and r²SCAN disagreed on which magnets are half-metals, as on Co₂MnSi and Co₂FeSi, and we have no test of one spin's gap against measurement."}, "notes": ["HSE06 exaggerates a metal's splitting of the spins, and can make a half-metal of one that really has no such gap, or no moments.", "The calculation keeps the crystal's symmetry, so it could miss a gap that needs orbitals or charges to order, or atoms to pair.", "The remaining notes are on the crystal's structure and ground state.", "Without a U, r²SCAN+rVV10 can turn an insulating sulfide or selenide with moments into a metal, as r²SCAN did GaV₄S₈ in our tests, though most such metals had no gap in HSE06 either.", "r²SCAN+rVV10 can give a metal moments that are too large, or that the real one lacks, and can choose the wrong order."], "values": {"band_gap_eV": 0.0, "gap_of_one_spin_eV": 2.25}, "structure": {"cell": {"a": 9.135, "b": 10.088, "c": 6.888, "beta": 98.27}, "sites": [["Cs", "2a", 0, 0, 0], ["Mn", "2b", 0, 0.586, 0.5], ["P", "4c", 0.1981, 0.2345, 0.5778], ["Se", "2b", 0, 0.0931, 0.5], ["Se", "4c", 0.1357, 0.4061, 0.7365], ["Se", "4c", 0.1517, 0.6111, 0.2206], ["Se", "4c", 0.1902, 0.7595, 0.6782]], "relaxed_in": "r²SCAN+rVV10", "starting_structure": "a calculated one from the Open Quantum Materials Database"}, "ground_state": {"method": "r²SCAN+rVV10", "program": "dft", "energy_above_hull_meV_per_atom": 32, "band_gap_eV": 0.0, "magnetic_order": "ferromagnetic"}, "notes_on_the_results": {"notes": ["It is a half-metal in HSE06: the minority spin has a gap of 2.25 eV, with the Fermi level about 0.9 eV above the gap's lower edge.", "In r²SCAN+rVV10 it is a half-metal too.", "The remaining notes are on the crystal's structure and ground state.", "The ground state's Fermi level lies about 0.4 eV below a gap of about 0.3 eV, with 1 hole between them for every 11 atoms."]}, "run_times": {"this_property": ["HSE06 single point with band energies (11 atoms, 48 k-points, bands at 6 k-points, spin-polarised): 2.5 min on 16 vCPUs (Intel Xeon).", "HSE06 single point with band energies (11 atoms, 48 k-points, bands at 6 k-points, spin-polarised): 1.8 min on 32 vCPUs (Intel Xeon).", "PBEsol+U single point, 2 runs (11 atoms, 12 k-points, spin-polarised): 8 s each on 4 vCPUs (Intel Xeon).", "PBEsol+U search for the lowest filling of the orbitals (11 atoms, 12 k-points, spin-polarised, light settings): 10 s on 4 vCPUs (Intel Xeon).", "Together these used 98 vCPU-minutes."]}}